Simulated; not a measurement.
{"formula": "LaAsS3", "space_group": "Pna2_1", "property": "effective masses", "method": {"name": "r²SCAN without spin–orbit coupling or phonons, as the bare bands' conductivity masses, averaged over each edge's carriers at 300 K", "program": "The DFT code and BoltzTraP2 26.3.1", "known_error": "In our tests against HSE06 with spin–orbit coupling, r²SCAN's mean masses were 8% off for the electrons of 12 semiconductors and 13% off for the holes of nine, which were mostly too light."}, "notes": ["A carrier's mass is the harmonic mean over directions.", "The distance to the next band is the least at one k-point, among the states within 0.1 eV of the edge.", "Coordinates of k are in the reciprocal axes of the conventional cell.", "The remaining notes are on the crystal's structure and ground state.", "The gap in r²SCAN is typically 20 to 30% too narrow, by our tests."], "caution": "The crystal's structure or ground state is in some doubt; see the notes after the results.", "values": {"electron_mass_mₑ": 1.9, "electron_masses_by_direction_mₑ": {"along a": 1.8, "along b": 1.9, "along c": 2.1}, "electron_density_of_states_mass_mₑ": 4.1, "effective_density_of_conduction_states_at_300_K_per_cm3": 2.1e+20, "conduction_bottom_at": "near k = (0.07, 0.24, 0)", "distance_to_the_next_conduction_band_eV": 0.0, "hole_mass_mₑ": 0.52, "hole_masses_by_direction_mₑ": {"along c": 0.46, "along b": 0.49, "along a": 0.65}, "hole_density_of_states_mass_mₑ": 0.49, "effective_density_of_valence_states_at_300_K_per_cm3": 8.6e+18, "valence_top_at": "Γ", "distance_to_the_next_valence_band_eV": 0.53}, "structure": {"cell": {"a": 7.515, "b": 6.637, "c": 9.602}, "sites": [["La", "4a", 0.1109, 0.0406, 0], ["As", "4a", 0.0415, 0.5381, 0.2138], ["S", "4a", 0.0327, 0.3591, 0.4955], ["S", "4a", 0.1695, 0.8214, 0.3019], ["S", "4a", 0.2017, 0.8502, 0.6826]], "relaxed_in": "r²SCAN", "starting_structure": "a calculated one from the Alexandria database"}, "ground_state": {"method": "r²SCAN", "program": "dft", "energy_above_hull_meV_per_atom": 39, "magnetic_order": "none"}, "notes_on_the_results": {"notes": ["The remaining notes are on the crystal's structure and ground state.", "Another structure of this formula, one built by analogy with a form of LaAsO₃, in space group P2_1/m, lies 33 meV per atom below the crystal."]}, "run_times": {"this_property": ["r²SCAN single point with band energies, 6 runs (20 atoms, 24 k-points): from 18 s (bands at 23 k-points) to 82 s (bands at 320 k-points) on 16 vCPUs (AMD EPYC), summing to 5.1 min.", "r²SCAN single point with band energies (20 atoms, 24 k-points, bands at 1 k-point): 26 s on 4 vCPUs (AMD EPYC).", "BoltzTraP2, band interpolation and Boltzmann transport (20 atoms, 6 bands, 452 irreducible k-points): 7 s on 4 vCPUs (Intel Xeon).", "Together these used 83 vCPU-minutes."]}}